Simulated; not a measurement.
{"formula": "YPt4Au", "space_group": "F-43m", "property": "optical response and colour of a metal", "method": {"name": "r²SCAN", "program": "dft", "known_error": "In our tests on 21 metals, its reflectance near 633 nm missed the measured one by 4 percentage points in the median, but by 19 to 28 in copper, TiN and AuAl₂, and in an earlier test by 38 in VN."}, "notes": ["The spectrum is that of independent particles, without local fields or spin–orbit coupling. The free electrons' damping isn't calculated, but taken as 0.1 eV. The transitions between bands are smeared by 0.1 eV, and their lifetimes, which would smooth peaks and dips, are left out.", "A reflectance is a flat surface's at normal incidence, and the colour is that of its mirror reflection in daylight. They and ε are means over polarisations. The film is free-standing and has that mean ε, and the sunlight is AM1.5G. The sphere is far smaller than the wavelength, and a value for a range is a mean over photon energy. The dip is the lowest clear local minimum from 390 to 750 nm, and its place is only rough.", "The lowest plasmon is taken as the first energy at which ε₁ rises through zero with an ε₂ under 2, or under 5 if that zero is sharp."], "values": {"unscreened_plasma_energy_of_free_electrons_eV": 5.26, "lowest_plasmon_eV": null, "interband_onset_eV": null, "reflectance_percent": {"450 nm": 57, "550 nm": 57, "633 nm": 49, "650 nm": 49}, "permittivity_at_633_nm": {"ε1": 4.7, "ε2": 18}, "dip_in_reflectance": {"wavelength_nm": 640, "reflectance_percent": 49}, "interband_ε2": {"0.5 eV": 42, "0.75 eV": 32, "1 eV": 43, "1.25 eV": 32, "1.5 eV": 24, "2 eV": 19, "3 eV": 17, "5 eV": 8.4}, "colour_CIELAB": {"L*": 79, "a*": -4, "b*": -3, "C*": 5}, "sunlight_absorbed_by_an_opaque_piece_percent": 38, "daylight_through_a_10_nm_film_percent": 18, "absorption_of_a_small_sphere_in_water_um2_per_um3": {"400 to 700 nm": 12, "700 to 1350 nm": 5.2}, "mean_interband_ε2_from_800_to_2500_nm": 34}, "structure": {"cell": {"a": 7.518}, "sites": [["Y", "4a", 0, 0, 0], ["Pt", "16e", 0.6245, 0.6245, 0.6245], ["Au", "4c", 0.25, 0.25, 0.25]], "relaxed_in": "r²SCAN", "starting_structure": "a calculated one from the Alexandria database"}, "ground_state": {"method": "r²SCAN", "program": "dft", "energy_above_hull_meV_per_atom": 0, "magnetic_order": "none"}, "notes_on_the_results": {"notes": ["The mean ε₁ first rises through zero at 1.82 eV, but with an ε₂ of 17 that is too damped to count as a plasmon. The mean ε has no plasmon up to 24 eV.", "Up to 8 eV, the mean ε₂ of the transitions between bands has local peaks of 43 at 1.0 eV and 25 at 2.2 eV. It is already over 1 at 0.3 eV, the lowest energy that is looked at, so no onset is given.", "Between 0.5 and 5 eV, a small sphere of it in water absorbs with its most prominent peak at 4.20 eV, where its cross-section for each volume is 55 μm² per μm³ and ε is −1.5 + 7.6i. The sphere's plasmon needs ε₁ near −3.5 and a small ε₂.", "The remaining notes are on the crystal's structure and ground state.", "Spin–orbit coupling takes the ground state's density of states at the Fermi level from 0.47 to 0.57 per eV per atom."]}, "run_times": {"this_property": ["r²SCAN single point with independent-particle optics (6 atoms, 8×8×8 k-mesh, 57 empty bands): 4.8 min on 4 vCPUs (AMD EPYC)."]}}